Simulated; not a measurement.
{"material": "monolayer MoSe₂ on Al(111)", "family": "contacts to monolayer semiconductors", "design": {"channel": "MoSe2", "contact": "Al", "face": null}, "system": "monolayer MoSe₂ on Al(111)", "channel": "MoSe₂", "contact": "Al", "contact_structure": "fcc", "contact_face": "(111)", "method": "One unstrained sheet on a slab of the contact, relaxed in r²SCAN+rVV10 by our DFT code, with 0.1 eV of Gaussian smearing, from a structure that the learned potential PET-MAD had chosen and relaxed. The Fermi level and the electrostatic potential are from r²SCAN+rVV10 single points in our DFT code. The work of separation is from r²SCAN+rVV10 single points on the whole and its two parts, in our DFT code. The free sheet's HSE06 band edges, from our DFT code, with corrections for spin–orbit coupling and the k-mesh from r²SCAN+rVV10 in VASP 6.6.1 (our patched build), are placed by the electrostatic potential at the sheet's innermost atoms. The values are the cells' weighted mean. The sheet can shift the work function even of this contact's underside, so that is taken from a single point on each bare slab, with the contact's atoms left in place, in r²SCAN+rVV10 in our DFT code. The change in the vacuum level is counted from that bare underside too, so it includes any change that the sheet makes by moving the contact's top atoms.", "check_against_measurements": {"summary": "Against published spectra of 18 monolayers on clean conductors (such as those of Bruix et al.), hole barriers were 0.20 eV off (root mean square, and 0.64 at worst), and the change from one channel to another 0.13 eV off, while three monolayer transistors' electron barriers (Xing et al. and Liu et al.) were 0.16 to 0.63 eV under the calculated ones. The change from one contact to another is much less sure: in those spectra it was 0.23 eV off, no better than predicting no change (0.20), and in devices, mostly of thicker flakes that were calculated as one sheet, it was 0.34 eV off against 0.42, a gain that rests on one laboratory's series, with only 5 of 14 large calculated changes measured at half their size or more. One more measured contact gave no result, as its relaxation didn't settle. A later comparison, with one spectrum each of MoSSe, WSSe, PtTe₂, phosphorene, arsenene and PbI₂ (such as that of Sakano et al.), was worse: their hole barriers were 0.38 eV off (0.73 for phosphorene), and a change of channel 0.41 eV, against 0.73 for predicting none. Beyond those, only the dichalcogenides of Mo and W, PtSe₂, InSe and GaSe were compared. The other properties, the metallic compounds and most of the other contacts weren't.", "properties": {"electron barrier": {"bar": "missed, with an error of 0.23 eV in a change of contact in spectra, against 0.20 for predicting no change, though it met the bar in devices and, over all the spectra, for a change of channel", "least_change_taken_as_resolved": "0.45 eV"}, "hole barrier": {"bar": "missed, with an error of 0.23 eV in a change of contact in spectra, against 0.20 for predicting no change, though it met the bar in devices and, over all the spectra, for a change of channel", "least_change_taken_as_resolved": "0.45 eV"}}, "failed": {"a barrier's change between two contacts, against spectra": "an error in a change of 0.23 eV, against a bar of 0.40 and 0.20 for predicting no change, though it beat that against devices"}}, "limits": "This is an ideal, clean and static contact to an undoped sheet, unlike a metal that is evaporated straight onto one. The free sheet's edges are moved rigidly, which leaves out the contact's screening of the gap and the mixing of their states. Barriers read from transistors can be far lower. Only pure Fe, Co and Ni have spin, and no charge density wave is looked for, though a contact's free top layer can relax into one. A thin slab's work function and the change in its vacuum level swing with its thickness, and the sheet can settle differently on each slab. Here the two slabs' changes are 0.17 eV apart (4.2% of the work function).", "definitions": "The electron barrier is the sheet's conduction edge less the Fermi level, and the hole barrier the Fermi level less its valence edge. The spacing is between the two facing planes of atoms. The work of separation parts the two without letting either relax.", "free_sheet": {"structure": "2H", "lattice_A": [3.304, 3.304], "ionisation_energy_eV": 5.622, "electron_affinity_eV": 3.817}, "values": {"electron_barrier_eV": 0.492, "hole_barrier_eV": 1.313, "work_function_of_slab_underside_eV": 4.141, "vacuum_level_change_on_adding_sheet_eV": 0.165, "rigid_work_of_separation_J_per_m2": 0.416, "spacing_between_outer_planes_A": 3.153}, "cells": [{"contact_thickness": "4 planes", "contact_strains": [0.0144, 0.0144], "area_A2": 28.36, "weight": 0.5, "values": {"electron_barrier_eV": 0.359, "hole_barrier_eV": 1.446, "work_function_of_slab_underside_eV": 4.087, "vacuum_level_change_on_adding_sheet_eV": 0.077, "rigid_work_of_separation_J_per_m2": 0.43, "spacing_between_outer_planes_A": 3.042}, "largest_force_eV_per_A": 0.025, "structure_from_learned_potential": {"cell_A": [[0.0, 5.722, 0.0], [-4.955, -2.861, 0.0], [0.0, 0.0, 27.231]], "symbols": ["Mo", "Se", "Se", "Mo", "Se", "Se", "Mo", "Se", "Se", "Al", "Al", "Al", "Al", "Al", "Al", "Al", "Al", "Al", "Al", "Al", "Al", "Al", "Al", "Al", "Al"], "positions_A": [[-7.479, 2.244, 18.566], [-7.479, 4.152, 20.231], [-7.476, 4.158, 16.917], [-4.177, 2.248, 18.566], [-4.175, 4.152, 20.229], [-4.176, 4.151, 16.918], [-5.825, 5.109, 18.567], [-5.828, 7.014, 20.228], [-5.825, 7.012, 16.916], [0.012, 2.867, 13.838], [-2.479, 1.43, 14.023], [-0.007, 0.013, 13.838], [-2.479, -1.441, 13.831], [-4.13, 1.43, 11.571], [-1.652, 2.861, 11.571], [-4.13, -1.43, 11.571], [-1.652, 0.0, 11.571], [-3.304, 2.861, 9.3], [-0.826, 4.292, 9.3], [-3.304, 0.0, 9.3], [-0.826, 1.43, 9.3], [-2.478, -1.43, 7.0], [0.0, 0.0, 7.0], [-2.478, 1.43, 7.0], [0.0, 2.861, 7.0]]}, "structure_after_dft": {"cell_A": [[0.0, 5.722, 0.0], [-4.955, -2.861, 0.0], [0.0, 0.0, 27.231]], "symbols": ["Mo", "Se", "Se", "Mo", "Se", "Se", "Mo", "Se", "Se", "Al", "Al", "Al", "Al", "Al", "Al", "Al", "Al", "Al", "Al", "Al", "Al", "Al", "Al", "Al", "Al"], "positions_A": [[-7.475, 2.25, 18.583], [-7.475, 4.16, 20.237], [-7.473, 4.163, 16.916], [-4.173, 2.255, 18.583], [-4.17, 4.16, 20.242], [-4.172, 4.16, 16.916], [-5.82, 5.115, 18.584], [-5.823, 7.021, 20.242], [-5.822, 7.019, 16.918], [-0.005, 2.855, 13.844], [-2.479, 1.421, 13.974], [0.002, -0.006, 13.843], [-2.478, -1.436, 13.839], [-4.13, 1.43, 11.559], [-1.652, 2.861, 11.559], [-4.13, -1.43, 11.559], [-1.652, 0.0, 11.559], [-3.304, 2.861, 9.306], [-0.826, 4.292, 9.306], [-3.304, 0.0, 9.306], [-0.826, 1.43, 9.306], [-2.478, -1.43, 7.005], [0.0, 0.0, 7.005], [-2.478, 1.43, 7.005], [0.0, 2.861, 7.005]]}}, {"contact_thickness": "5 planes", "contact_strains": [0.0144, 0.0144], "area_A2": 28.36, "weight": 0.5, "values": {"electron_barrier_eV": 0.625, "hole_barrier_eV": 1.18, "work_function_of_slab_underside_eV": 4.196, "vacuum_level_change_on_adding_sheet_eV": 0.252, "rigid_work_of_separation_J_per_m2": 0.401, "spacing_between_outer_planes_A": 3.264}, "largest_force_eV_per_A": 0.006, "structure_from_learned_potential": {"cell_A": [[0.0, 5.722, 0.0], [-4.955, -2.861, 0.0], [0.0, 0.0, 29.528]], "symbols": ["Mo", "Se", "Se", "Mo", "Se", "Se", "Mo", "Se", "Se", "Al", "Al", "Al", "Al", "Al", "Al", "Al", "Al", "Al", "Al", "Al", "Al", "Al", "Al", "Al", "Al", "Al", "Al", "Al", "Al"], "positions_A": [[-4.997, 0.748, 20.864], [-4.997, 2.656, 22.528], [-4.993, 2.664, 19.215], [-1.695, 0.752, 20.865], [-1.692, 2.657, 22.527], [-1.694, 2.655, 19.216], [-3.342, 3.613, 20.865], [-3.346, 5.519, 22.526], [-3.342, 5.516, 19.214], [-0.004, 2.854, 16.12], [-2.484, 1.439, 16.131], [0.003, 0.001, 16.307], [-2.467, -1.426, 16.131], [-4.13, 1.43, 13.862], [-1.652, 2.861, 13.862], [-4.13, -1.43, 13.862], [-1.652, 0.0, 13.862], [-3.304, 2.861, 11.584], [-0.826, 4.292, 11.584], [-3.304, 0.0, 11.584], [-0.826, 1.43, 11.584], [-2.478, -1.43, 9.305], [0.0, 0.0, 9.305], [-2.478, 1.43, 9.305], [0.0, 2.861, 9.305], [-1.652, 0.0, 7.0], [-4.13, -1.43, 7.0], [-1.652, 2.861, 7.0], [-4.13, 1.43, 7.0]]}, "structure_after_dft": {"cell_A": [[0.0, 5.722, 0.0], [-4.955, -2.861, 0.0], [0.0, 0.0, 29.528]], "symbols": ["Mo", "Se", "Se", "Mo", "Se", "Se", "Mo", "Se", "Se", "Al", "Al", "Al", "Al", "Al", "Al", "Al", "Al", "Al", "Al", "Al", "Al", "Al", "Al", "Al", "Al", "Al", "Al", "Al", "Al"], "positions_A": [[-4.994, 0.767, 21.084], [-4.994, 2.674, 22.74], [-4.993, 2.678, 19.418], [-1.691, 0.768, 21.084], [-1.69, 2.675, 22.742], [-1.692, 2.674, 19.42], [-3.341, 3.629, 21.085], [-3.343, 5.536, 22.741], [-3.342, 5.534, 19.422], [-0.001, 2.856, 16.131], [-2.478, 1.431, 16.135], [-0.001, -0.006, 16.222], [-2.478, -1.433, 16.135], [-4.13, 1.43, 13.817], [-1.652, 2.861, 13.817], [-4.13, -1.43, 13.817], [-1.652, 0.0, 13.817], [-3.304, 2.861, 11.49], [-0.826, 4.292, 11.49], [-3.304, 0.0, 11.49], [-0.826, 1.43, 11.49], [-2.478, -1.43, 9.162], [0.0, 0.0, 9.162], [-2.478, 1.43, 9.162], [0.0, 2.861, 9.162], [-1.652, 0.0, 6.826], [-4.13, -1.43, 6.826], [-1.652, 2.861, 6.826], [-4.13, 1.43, 6.826]]}}], "run_times": ["starting structure from the learned potential PET-MAD, 2 runs (25 to 29 atoms): 25 to 26 s each on 16 vCPUs (AMD EPYC).", "r²SCAN+rVV10 relaxation in our DFT code, 2 runs (25 to 29 atoms): 33 to 96 s each on 16 vCPUs (AMD EPYC).", "r²SCAN+rVV10 single point in our DFT code, 2 runs (25 to 29 atoms): 33 to 51 s each on 16 vCPUs (AMD EPYC).", "r²SCAN+rVV10 single points on the whole and its two parts in our DFT code, 2 runs (25 to 29 atoms): 19 to 20 s each on 16 vCPUs (AMD EPYC).", "single point in r²SCAN+rVV10, in our DFT code, 2 runs (16 to 20 atoms): 48 to 53 s each on 8 vCPUs (Intel Xeon)."]}